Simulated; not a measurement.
{"formula": "LaRuSb3", "space_group": "Pbcm", "property": "Bader charges", "method": {"name": "r²SCAN+rVV10, with Bader's analysis of the density", "program": "our DFT code", "known_error": "In our tests on over 100 crystals, our DFT code's and VASP's mean charges of an element differed by 0.01 e in the median, and by about 0.3 e at most, in perchlorates, where our DFT code's match a calculation with all the electrons."}, "notes": ["Sites are numbered by element in the order of the structure's list, and are given only where an element's atoms differ by 0.05 e or more.", "A Bader charge is not an oxidation state: in a salt it's usually smaller, and in an alloy it also counts how the atoms share the space.", "Our own script averages the atoms' charges, and gives any maximum of the density on a bond between two like atoms of a non-metal or metalloid to those atoms.", "Electrons between the atoms, as in an electride, count as an atom's unless the density has a maximum there.", "The values leave out spin–orbit coupling."], "values": {"mean_charges_e": {"La": 1.47, "Ru": -0.48, "Sb": -0.33}, "charges_of_unlike_sites_e": {"Sb1": -0.59, "Sb2": -0.58, "Sb3": 0.18}, "mean_basin_volumes_Å3": {"La": 22.7, "Ru": 18.2, "Sb": 27.8}}, "structure": {"cell": {"a": 13.189, "b": 6.19, "c": 6.085}, "sites": [["La", "4d", 0.196, 0.0033, 0.25], ["Ru", "4c", 0.4053, 0.25, 0], ["Sb", "4c", 0.0009, 0.25, 0], ["Sb", "4d", 0.2906, 0.5135, 0.25], ["Sb", "4d", 0.4426, 0.9009, 0.25]], "relaxed_in": "r²SCAN+rVV10", "starting_structure": "a calculated one from the Open Quantum Materials Database"}, "ground_state": {"method": "r²SCAN+rVV10", "program": "our DFT code", "energy_above_hull_meV_per_atom": 70, "magnetic_order": "none"}, "run_times": {"this_property": ["Our DFT code, r²SCAN+rVV10 single point with Bader charges (20 atoms, 196 k-points): 35 s on 16 vCPUs (Intel Xeon)."]}}